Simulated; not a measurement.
{"formula": "Cu2FeZr3S8", "space_group": "R-3m", "property": "effective masses", "method": {"name": "r²SCAN without spin–orbit coupling or phonons, as the bare bands' conductivity masses, averaged over each edge's carriers at 300 K", "program": "The DFT code and BoltzTraP2 26.3.1", "known_error": "Our tests don't cover masses that fail their checks, or that are from a gap under 0.1 eV."}, "notes": ["Carrier masses, by BoltzTraP2 on the DFT code's bands in r²SCAN without spin–orbit coupling, whose gap is 0.07 eV. They are averaged over the carriers in all of a band edge's valleys at 300 K, with one relaxation time. The figures in these notes are only a guide, and aren't given as values.", "Values are capped at 50 mₑ. A heavier mass is only rough, and the interpolation's noise can make it far too light.", "The remaining notes are on the crystal's structure and ground state.", "r²SCAN's large moments can open a gap in a chalcogenide or pnictide of Fe, Co or Ni that is really a metal, as FeSe is, though a real gap may also be over twice as wide.", "r²SCAN can choose the wrong magnetic order, or give one to a crystal that really has none."], "caution": "Some of these results are doubtful; see the notes after them.", "structure": {"cell": {"a": 7.365, "c": 17.657}, "sites": [["Cu", "6c", 0, 0, 0.3803], ["Fe", "3a", 0, 0, 0], ["Zr", "9d", 0.5, 0, 0.5], ["S", "6c", 0, 0, 0.2496], ["S", "18h", 0.1612, 0.8388, 0.0829]], "relaxed_in": "r²SCAN", "starting_structure": "a calculated one from the Materials Project"}, "values": {"electron_mass_mₑ": null, "hole_mass_mₑ": null}, "ground_state": {"method": "r²SCAN", "program": "dft", "energy_above_hull_meV_per_atom": 14, "magnetic_order": "antiferromagnetic"}, "notes_on_the_results": {"notes": ["Electrons: 0.99 mₑ in the ab plane and 2.07 along c, with a harmonic mean of 1.20. Their density-of-states mass, with all bands and valleys, is 2.81 mₑ. Two bands of one spin meet at the edge, to within 5 meV.", "Holes: 2.27 mₑ in the ab plane and 120 along c, with a harmonic mean of 3.37. Their density-of-states mass, with all bands and valleys, is 6.07 mₑ. At the edge's own wavevector, the next band of its spin lies 0.74 eV lower. Among the states within 0.1 eV of the edge, that vertical distance falls to about 0.46 eV.", "The magnetic cell is twice as large as the crystal's primitive cell. That folds the bands, so the next band can be the same one, brought from another wavevector.", "With a gap under 0.1 eV the masses are unsure, since a slight error in the levels could close it, or change a light mass greatly."]}, "run_times": {"this_property": ["r²SCAN single point with band energies, 9 runs (28 atoms, 200 k-points, spin-polarised): from 34 s (bands at 1 k-point) to 3.9 min (bands at 60 k-points) on 16 vCPUs (AMD EPYC), summing to 17 min.", "BoltzTraP2, band interpolation and Boltzmann transport (28 atoms, 16 bands, 412 irreducible k-points): 12 s on 4 vCPUs (AMD EPYC).", "Together these used 4.7 vCPU-hours."]}}